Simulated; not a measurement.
{"formula": "La2LuSbO7", "space_group": "Imma", "property": "spin–orbit splittings at the band edges", "method": {"name": "r²SCAN with spin–orbit coupling", "program": "dft", "known_error": "In our tests on 11 semiconductors with no atom heavier than tellurium, r²SCAN's split-off energies were typically 5% under the measured ones (in Carrier and Wei, arXiv:cond-mat/0403409), while its gaps are usually too narrow, and its spin splittings have had only one test against measurement (Sakano et al., arXiv:1205.3005)."}, "notes": ["The bands, and so the gap, were made self-consistent with spin–orbit coupling, with no atom moved.", "The crystal has an inversion, which with time reversal keeps every level twofold, so no band's spins are split.", "r²SCAN puts lutetium's filled 4f level too high, so it may form the valence top here or mix into it, where a real crystal's doesn't.", "Coordinates of k are in the reciprocal axes of the conventional cell.", "The remaining notes are on the crystal's structure and ground state.", "The gap in r²SCAN is typically 20 to 30% too narrow, by our tests.", "With spin–orbit coupling a gap in r²SCAN is usually too narrow, so it needn't be nearer the real one than the gap without."], "values": {"r²SCAN_gap_without_the_coupling_eV": 3.16, "r²SCAN_gap_with_the_coupling_eV": 3.04, "valence_top_at": "zone-boundary point k = (0, 0, 1)", "conduction_bottom_at": "Γ", "valence_spin_splitting_meV": 0, "valence_spin_splitting_coefficient_α_eV_Å": 0, "conduction_spin_splitting_meV": 0, "conduction_spin_splitting_coefficient_α_eV_Å": 0}, "structure": {"cell": {"a": 7.62, "b": 7.686, "c": 10.808}, "sites": [["La", "4a", 0, 0, 0], ["La", "4c", 0.25, 0.25, 0.25], ["Lu", "4d", 0.25, 0.25, 0.75], ["Sb", "4b", 0, 0, 0.5], ["O", "4e", 0, 0.25, 0.1291], ["O", "4e", 0, 0.25, 0.4392], ["O", "4e", 0, 0.25, 0.8522], ["O", "16j", 0.1904, 0.0295, 0.6234]], "relaxed_in": "r²SCAN", "starting_structure": "a guess, made by putting other elements into another crystal's structure, and relaxing or resizing it with learned potentials"}, "ground_state": {"method": "r²SCAN", "program": "dft", "energy_above_hull_meV_per_atom": 0, "magnetic_order": "none"}, "notes_on_the_results": {"notes": ["Without the coupling, neither edge is a threefold level that lies clear of the other bands, so no split-off energy is given."]}, "run_times": {"this_property": ["r²SCAN+SOC single point with band energies (22 atoms, 3×3×3 k-mesh, with a search for the band edges over many further k-points): 34 s on 16 vCPUs (Intel Xeon)."]}}